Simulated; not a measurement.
{"formula": "Ba3Mg2Al7", "space_group": "R-3m", "property": "electric field gradients and quadrupole couplings", "method": {"name": "r²SCAN", "program": "dft", "known_error": "In our tests on 74 crystals, 83 quadrupole couplings of various elements lay typically 10% from the measured ones, and within 25% four times in five, though small ones can be far off."}, "notes": ["The gradients are for atoms at rest. Vzz is the tensor's principal value of largest size. A coupling is the size of eQVzz/h, for the isotope's tabulated quadrupole moment Q (Stone, IAEA, INDC(NDS)-0833, 2021). A site's number counts its element's sites in the structure's order."], "caution": "Some of these results are doubtful; see the notes after them.", "structure": {"cell": {"a": 6.024, "c": 28.465}, "sites": [["Ba", "3a", 0, 0, 0], ["Ba", "6c", 0, 0, 0.1427], ["Mg", "6c", 0, 0, 0.3342], ["Al", "3b", 0, 0, 0.5], ["Al", "18h", 0.1656, 0.8344, 0.2507]], "relaxed_in": "r²SCAN", "starting_structure": "a calculated one from the Alexandria database"}, "values": {"sites": {"Ba1": {"Vzz_1e21_V_per_m2": 2.3, "asymmetry": 0.0, "isotope": "137Ba", "quadrupole_coupling_size_MHz": 13.1, "highest_NQR_line_MHz": 6.57}, "Ba2": {"Vzz_1e21_V_per_m2": -1.18, "asymmetry": 0.0, "isotope": "137Ba", "quadrupole_coupling_size_MHz": 6.71, "highest_NQR_line_MHz": 3.35}, "Mg": {"Vzz_1e21_V_per_m2": -1.0, "asymmetry": 0.0, "isotope": "25Mg", "quadrupole_coupling_size_MHz": 4.81, "highest_NQR_line_MHz": 1.44}, "Al1": {"Vzz_1e21_V_per_m2": 1.19, "asymmetry": 0.0, "Vzz_axis": "along c", "isotope": "27Al", "quadrupole_coupling_size_MHz": 4.21, "highest_NQR_line_MHz": 1.26}, "Al2": {"Vzz_1e21_V_per_m2": 0.9, "asymmetry": 0.51, "Vzz_axis": "at 63° to its shortest bond (to Mg)", "isotope": "27Al", "quadrupole_coupling_size_MHz": 3.2, "highest_NQR_line_MHz": 0.919}}}, "ground_state": {"method": "r²SCAN", "program": "dft", "energy_above_hull_meV_per_atom": 40, "magnetic_order": "none"}, "notes_on_the_results": {"notes": ["By Löwdin's projections, Al1's p orbital along the axis of Vzz holds 0.61 electrons, and the two across it 0.72 each on average; Al2's p orbital along the axis of Vzz holds 0.69 electrons, and the two across it 0.81 each on average. These counts move charge from anions to cations, so they compare only between sites with like neighbours, and to about 0.03 electron. In our tests an imbalance of under 0.2 electron followed the gradient poorly.", "At Ba1, Ba2 and Mg, a coarser mesh of k-points may change the gradient by up to a quarter, or by 0.04 × 10²¹ V/m² where it is small."]}, "run_times": {"this_property": ["r²SCAN single point with electric field gradients (12 atoms, 864 k-points): 9 s on 16 vCPUs (AMD EPYC).", "r²SCAN single point with electric field gradients (12 atoms, 320 k-points): 14 s on 4 vCPUs (AMD EPYC).", "r²SCAN single point (12 atoms, 320 k-points): 19 s on 4 vCPUs (AMD EPYC).", "Together these used 4.6 vCPU-minutes."]}}